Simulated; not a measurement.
{"material": "amorphous SiO₂/largely crystalline HfO₂ with an oxide layer of 75% Ca and 25% La", "family": "dipole layers between amorphous silica and largely crystalline hafnia", "design": {"dopant": "La", "codopant": "Ca", "share": 75}, "added_cations_1e14_per_cm2": {"Ca": 5.44, "La": 1.81}, "method": "Learned potentials made this structure. NEP89 quenched the two films, and PET-MAD relaxed them, and then, with every mass set to 25 u, melted the middle of the stack at 5000 K, held it at 3200 K for 4.5 ps, cooled it to 1400 K in 9 ps and then to 100 K, and relaxed it. r²SCAN at 500 eV (PAW, Γ point, dipole correction) then relaxed it for up to 12 steps, towards 0.12 eV/Å. Atoms tagged 0 stayed where the potentials put them, and those tagged 2 moved as one body. The undoped stacks' and crystalline oxides' values were calculated beforehand in the DFT code, with the same PAW files. A threshold shift is the vacuum step of a blank, which is the same stack with a layer of HfO₂, less this stack's.", "check_against_measurements": "This method missed its check: for six elements, differences between mean shifts were 0.32 V off, where 0.25 was allowed and predicting no change gives 0.44. That supports a large change's direction, and not its size. The other quantities are unchecked. No measured shift was compared for Ca.", "limits": "There is no silicon channel, gate metal or fixed charge, and the layer was put at the interface by hand. The potentials have no explicit long-range electrostatics. PET-MAD's energies favour large dipoles more than r²SCAN's do, so it probably exaggerates differences between layers. The slab's free faces can set its gap. The melt's height is fixed by an assumed volume for each oxide, which the added thickness mostly repeats.", "note": "This is one small glass. Its step scatters from glass to glass by 0.6 to 1.2 V, depending on the layer, so only the mean of many is a prediction. A state's shares are as the DFT code divides it among the atoms, and another division would give other shares.", "zero_of_the_shifts": "The blank only adds HfO₂ to HfO₂, which should shift nothing, yet its vacuum step lies 0.26 ± 0.05 V from that of the stack with no layer, for an unknown cause. So the zero of these shifts is unsure by about that much, and those from the blank were mostly more negative than the measured ones.", "threshold_shift_of_all_cells_V": {"mean": -0.811, "standard_error": 0.077, "cells": 128, "mean_from_the_stack_with_no_layer": -0.547}, "r2SCAN": {"vacuum_step_hafnia_less_silica_eV": -0.983, "slab_gap_eV": 4.421, "highest_filled_state_shares": {"Si": 0.0, "O": 0.95, "Hf": 0.05, "La": 0.0, "Ca": 0.0}, "lowest_empty_state_shares": {"Si": 0.01, "O": 0.47, "Hf": 0.42, "La": 0.03, "Ca": 0.06}, "threshold_shift_V": -0.801, "largest_force_left_eV_per_angstrom": 0.1, "dopants": {"Ca": {"effective_coordination_number": 5.31, "oxygen_bond_angstrom": 2.367, "share_of_its_oxygens_on_Si": 0.53, "share_of_its_oxygens_on_Hf": 0.67}, "La": {"effective_coordination_number": 4.73, "oxygen_bond_angstrom": 2.4, "share_of_its_oxygens_on_Si": 0.78, "share_of_its_oxygens_on_Hf": 0.22}}, "Si_O_Si_bridges": 40, "oxygens_on_one_Si": 16, "O_O_bonds": 0}, "structure_from_the_learned_potentials": {"cell_angstrom": [10.5, 10.5, 29.0], "elements": "Si Si Si O O Si O Si O O O O O Si O Si O Si O O O Si O O Si O O O O O Si Si Si O Si Si O Si O O O O Si O Si O O O O O Si Si O O O Si Si O O O Si O O Si O O O O O O O O O O Hf O Hf Hf Hf O O Hf O O O O O O Hf Hf O Hf Hf O O Hf Hf O O Hf Hf Hf O O O Hf O Hf O Hf Hf O O O O O Hf O O Hf O O O O O O O O O O Hf O O O O O Hf O O Hf O O O Hf La O O O O O O La O Ca Ca Ca Ca Ca Ca O O", "tags": "01111111100001010101110111110010001100111110011111000000000100001001011121112222112112211221212212122121211122121112112211112121121122212122222111111111111111111", "positions_angstrom": [[6.223, 4.49, 6.722], [5.311, 4.494, 9.435], [9.373, 1.893, 10.813], [5.433, 2.067, 12.757], [7.534, 10.301, 15.704], [2.475, 5.335, 9.923], [3.737, 4.753, 9.036], [3.287, 8.916, 16.054], [4.187, 10.288, 16.17], [4.187, 0.811, 6.072], [7.568, 8.087, 6.173], [6.368, 3.982, 8.25], [7.666, 4.291, 5.974], [4.22, 4.424, 14.76], [9.73, 7.758, 7.654], [6.151, 9.298, 12.155], [4.166, 2.169, 8.266], [8.666, 3.328, 13.313], [9.373, 4.705, 7.909], [7.371, 3.952, 12.572], [4.824, 10.057, 12.699], [4.283, 1.022, 12.208], [4.89, 8.663, 6.527], [9.657, 9.284, 14.28], [8.099, 9.12, 14.697], [3.857, 8.024, 9.685], [5.726, 5.945, 9.989], [5.682, 7.909, 11.446], [3.679, 10.112, 8.365], [10.27, 10.38, 7.382], [7.426, 0.059, 9.529], [9.988, 9.17, 8.396], [6.169, 7.696, 6.982], [6.127, 0.39, 8.547], [5.384, 7.503, 9.857], [5.826, 3.598, 12.332], [9.416, 6.224, 5.625], [9.2, 7.764, 6.12], [0.153, 0.932, 10.92], [2.775, 5.299, 11.5], [5.079, 4.654, 13.329], [1.18, 4.429, 9.71], [2.14, 8.241, 9.916], [8.571, 9.499, 9.073], [10.389, 3.931, 8.921], [4.844, 5.246, 16.009], [8.164, 1.438, 9.842], [9.577, 3.388, 10.218], [1.826, 6.733, 9.425], [7.114, 9.026, 13.394], [9.216, 4.729, 6.278], [3.746, 9.859, 6.745], [6.428, 7.874, 8.606], [5.076, 3.48, 6.117], [2.205, 9.547, 6.204], [0.645, 10.102, 6.049], [0.906, 2.618, 6.379], [0.977, 9.071, 9.016], [0.717, 1.18, 5.577], [5.454, 3.579, 10.758], [3.995, 2.358, 6.646], [5.842, 6.102, 6.684], [2.51, 2.918, 6.253], [4.596, 0.791, 9.028], [4.322, 0.935, 10.582], [0.59, 2.769, 7.999], [10.373, 3.712, 5.702], [2.01, 8.594, 11.492], [10.183, 8.895, 5.354], [2.793, 5.018, 14.275], [6.873, 10.089, 10.973], [4.319, 2.869, 15.178], [9.781, 4.634, 21.824], [7.951, 7.739, 15.538], [10.055, 2.589, 16.039], [6.325, 6.123, 17.954], [1.032, 0.5, 22.117], [6.281, 8.408, 23.214], [2.777, 3.161, 23.216], [6.281, 9.882, 21.825], [0.598, 1.47, 17.368], [9.728, 2.149, 19.388], [6.28, 1.909, 21.632], [0.812, 0.708, 19.912], [1.452, 8.576, 19.232], [4.529, 1.865, 23.589], [1.031, 1.87, 23.589], [4.628, 0.778, 20.022], [6.319, 2.208, 19.504], [9.78, 3.163, 23.217], [2.782, 9.884, 21.831], [8.044, 4.888, 18.429], [6.278, 3.16, 23.216], [4.576, 3.284, 19.661], [1.031, 7.118, 23.59], [9.784, 8.412, 23.218], [4.655, 9.991, 18.38], [2.781, 1.912, 21.631], [4.582, 5.927, 19.865], [4.53, 0.498, 22.116], [4.528, 5.746, 22.11], [7.928, 10.318, 17.753], [6.284, 7.158, 21.627], [2.769, 5.866, 17.931], [8.026, 1.865, 23.588], [1.02, 10.14, 18.108], [6.551, 8.854, 18.305], [2.811, 2.164, 19.512], [8.032, 7.115, 23.583], [1.03, 5.751, 22.114], [6.119, 7.32, 19.576], [1.027, 4.312, 23.643], [8.03, 3.378, 19.854], [1.049, 3.258, 19.597], [2.889, 0.564, 18.228], [4.529, 4.306, 23.638], [1.041, 4.703, 18.102], [1.152, 5.98, 19.934], [9.787, 1.914, 21.633], [2.781, 8.41, 23.216], [9.778, 6.106, 17.762], [8.314, 2.87, 14.851], [3.82, 8.229, 17.479], [8.068, 0.692, 19.816], [8.029, 4.307, 23.639], [7.944, 6.223, 19.951], [9.783, 9.884, 21.83], [6.063, 0.919, 17.893], [0.806, 4.105, 16.157], [6.28, 4.632, 21.824], [2.826, 7.208, 19.462], [9.652, 9.262, 17.832], [4.532, 7.113, 23.583], [2.779, 7.161, 21.63], [9.791, 7.164, 21.63], [6.409, 3.6, 17.852], [8.029, 5.746, 22.112], [4.472, 8.529, 19.856], [2.778, 4.634, 21.828], [8.03, 0.496, 22.116], [4.533, 9.555, 23.641], [8.029, 9.556, 23.642], [1.033, 9.56, 23.646], [4.542, 4.681, 18.068], [1.544, 3.653, 12.979], [0.715, 1.778, 14.562], [8.63, 1.615, 17.421], [9.936, 4.296, 13.325], [3.71, 7.994, 14.818], [1.678, 9.237, 16.259], [8.974, 1.974, 12.418], [0.762, 10.455, 12.862], [2.808, 1.366, 12.729], [5.783, 7.308, 16.071], [2.667, 1.697, 16.082], [10.154, 7.618, 16.067], [3.431, 6.998, 12.81], [9.941, 7.53, 19.498], [6.375, 1.949, 15.816], [2.936, 3.343, 17.798], [9.649, 3.687, 17.99]]}, "structure_after_r2SCAN": {"cell_angstrom": [10.5, 10.5, 29.0], "elements": "Si Si Si O O Si O Si O O O O O Si O Si O Si O O O Si O O Si O O O O O Si Si Si O Si Si O Si O O O O Si O Si O O O O O Si Si O O O Si Si O O O Si O O Si O O O O O O O O O O Hf O Hf Hf Hf O O Hf O O O O O O Hf Hf O Hf Hf O O Hf Hf O O Hf Hf Hf O O O Hf O Hf O Hf Hf O O O O O Hf O O Hf O O O O O O O O O O Hf O O O O O Hf O O Hf O O O Hf La O O O O O O La O Ca Ca Ca Ca Ca Ca O O", "tags": "01111111100001010101110111110010001100111110011111000000000100001001011121112222112112211221212212122121211122121112112211112121121122212122222111111111111111111", "positions_angstrom": [[6.223, 4.49, 6.722], [5.295, 4.507, 9.392], [9.353, 1.936, 10.73], [5.602, 2.146, 12.713], [7.842, 10.321, 15.367], [2.477, 5.318, 9.842], [3.744, 4.772, 8.933], [3.643, 9.026, 15.643], [4.559, 10.393, 15.776], [4.187, 0.811, 6.072], [7.568, 8.087, 6.173], [6.368, 3.982, 8.25], [7.666, 4.291, 5.974], [4.302, 4.586, 14.537], [9.73, 7.758, 7.654], [6.252, 9.319, 12.097], [4.166, 2.169, 8.266], [8.674, 3.358, 13.158], [9.373, 4.705, 7.909], [7.421, 4.119, 12.458], [5.036, 10.164, 12.743], [4.438, 1.081, 12.211], [4.89, 8.663, 6.527], [9.873, 9.174, 13.928], [8.346, 9.064, 14.438], [3.843, 7.953, 9.563], [5.696, 5.942, 10.012], [5.648, 8.01, 11.348], [3.679, 10.112, 8.365], [10.27, 10.38, 7.382], [7.454, 0.099, 9.486], [9.988, 9.17, 8.396], [6.169, 7.696, 6.982], [6.127, 0.39, 8.547], [5.37, 7.497, 9.807], [5.903, 3.682, 12.204], [9.416, 6.224, 5.625], [9.2, 7.764, 6.12], [0.159, 1.019, 10.832], [2.821, 5.291, 11.398], [5.089, 4.783, 13.074], [1.198, 4.398, 9.68], [2.152, 8.196, 9.836], [8.571, 9.499, 9.073], [10.389, 3.931, 8.921], [5.128, 5.277, 15.724], [8.218, 1.48, 9.67], [9.546, 3.452, 10.206], [1.796, 6.704, 9.335], [7.242, 8.844, 13.25], [9.216, 4.729, 6.278], [3.746, 9.859, 6.745], [6.428, 7.874, 8.606], [5.076, 3.48, 6.117], [2.205, 9.547, 6.204], [0.645, 10.102, 6.049], [0.906, 2.618, 6.379], [0.977, 9.071, 9.016], [0.717, 1.18, 5.577], [5.454, 3.537, 10.664], [3.995, 2.358, 6.646], [5.842, 6.102, 6.684], [2.51, 2.918, 6.253], [4.596, 0.791, 9.028], [4.371, 0.92, 10.592], [0.59, 2.769, 7.999], [10.373, 3.712, 5.702], [2.095, 8.558, 11.408], [10.183, 8.895, 5.354], [2.917, 5.325, 14.165], [6.983, 10.17, 10.969], [4.275, 3.013, 14.859], [10.076, 4.605, 21.432], [8.256, 7.736, 15.355], [10.171, 2.561, 15.746], [6.614, 6.125, 17.589], [1.327, 0.47, 21.725], [6.576, 8.378, 22.822], [3.072, 3.132, 22.824], [6.576, 9.852, 21.433], [0.839, 1.464, 17.022], [10.024, 2.133, 19.03], [6.575, 1.88, 21.24], [1.116, 0.672, 19.526], [1.736, 8.541, 18.803], [4.824, 1.835, 23.197], [1.326, 1.84, 23.198], [4.921, 0.758, 19.641], [6.628, 2.199, 19.115], [10.075, 3.134, 22.825], [3.077, 9.855, 21.439], [8.33, 4.877, 18.039], [6.572, 3.131, 22.824], [4.864, 3.253, 19.299], [1.326, 7.088, 23.198], [10.079, 8.383, 22.826], [4.956, 9.996, 18.027], [3.076, 1.882, 21.239], [4.869, 5.909, 19.488], [4.825, 0.468, 21.724], [4.823, 5.717, 21.718], [8.224, 10.289, 17.416], [6.579, 7.129, 21.235], [3.062, 5.876, 17.531], [8.321, 1.836, 23.196], [1.315, 10.137, 17.722], [6.848, 8.861, 17.972], [3.097, 2.144, 19.136], [8.326, 7.085, 23.191], [1.325, 5.722, 21.722], [6.412, 7.306, 19.198], [1.322, 4.282, 23.251], [8.331, 3.375, 19.474], [1.333, 3.234, 19.229], [3.182, 0.564, 17.837], [4.824, 4.276, 23.246], [1.37, 4.651, 17.711], [1.448, 5.944, 19.532], [10.082, 1.884, 21.241], [3.076, 8.381, 22.824], [10.082, 6.082, 17.354], [8.343, 2.898, 14.695], [4.094, 8.302, 17.068], [8.344, 0.649, 19.475], [8.324, 4.278, 23.247], [8.246, 6.202, 19.561], [10.078, 9.855, 21.438], [6.365, 0.91, 17.516], [1.088, 3.98, 15.72], [6.575, 4.602, 21.432], [3.109, 7.191, 19.07], [9.962, 9.254, 17.439], [4.827, 7.083, 23.191], [3.074, 7.132, 21.238], [10.086, 7.134, 21.238], [6.678, 3.6, 17.509], [8.324, 5.717, 21.72], [4.751, 8.5, 19.463], [3.072, 4.604, 21.436], [8.325, 0.467, 21.725], [4.828, 9.525, 23.249], [8.324, 9.527, 23.25], [1.328, 9.53, 23.254], [4.838, 4.668, 17.742], [1.659, 3.745, 13.05], [0.719, 1.707, 14.252], [8.912, 1.605, 17.199], [9.993, 4.255, 13.165], [4.116, 8.069, 14.464], [2.04, 9.41, 15.785], [8.802, 1.985, 12.27], [0.924, 10.427, 12.645], [2.979, 1.392, 12.777], [6.063, 7.309, 15.699], [2.786, 1.642, 15.688], [10.449, 7.557, 15.7], [3.591, 6.996, 12.598], [10.24, 7.492, 19.1], [6.334, 1.755, 15.335], [3.19, 3.356, 17.461], [9.958, 3.689, 17.623]]}, "run_times": ["melt and quench of 2 cells with the learned potential PET-MAD, 64 runs (161 atoms): 1,942 to 5,912 s each on 4 vCPUs (AMD EPYC, Intel Xeon).", "r²SCAN relaxation, 128 runs (161 atoms): 113 to 760 s each on 16 vCPUs (AMD EPYC, Intel Xeon).", "HSE06 single point, 4 runs (161 atoms): 579 to 783 s each on 16 vCPUs (AMD EPYC, Intel Xeon)."]}